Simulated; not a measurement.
{"formula": "Ta5VRh2", "space_group": "P-4m2", "property": "plasma frequency and Fermi velocity", "method": {"name": "r²SCAN", "program": "The DFT code and BoltzTraP2 26.3.1", "known_error": "In our tests on 28 metals, its plasma frequencies missed the measured ones by 13% in the median and were mostly too high, most of all in the magnets Fe and FeSn, at 1.7 and 2.6 times the measured."}, "notes": ["BoltzTraP2 interpolated the bands from 150 irreducible k-points. The sums over the Fermi surface are at 300 K, without spin–orbit coupling. The plasma frequency is Drude's, unscreened. All electrons are taken to have one mean free path λ, which isn't calculated. Correlations that make electrons heavier are left out."], "values": {"plasma_frequency_eV": 3.6, "rms_fermi_velocity_1e5_m_per_s": 4.42, "resistivity_times_mean_free_path_1e-16_ohm_m2": 17.3, "lowest_plasma_frequency_eV": 3.56, "highest_plasma_frequency_eV": 3.62, "resistivity_times_mean_free_path_along_best_axis_1e-16_ohm_m2": 17.1, "resistivity_times_mean_free_path_along_worst_axis_1e-16_ohm_m2": 17.9}, "structure": {"cell": {"a": 5.106, "c": 5.034}, "sites": [["Ta", "1a", 0, 0, 0], ["Ta", "4k", 0.2496, 0.5, 0.2528], ["V", "1d", 0, 0, 0.5], ["Rh", "2g", 0, 0.5, 0.7502]], "relaxed_in": "r²SCAN", "starting_structure": "a calculated one from the Open Quantum Materials Database"}, "ground_state": {"method": "r²SCAN", "program": "dft", "energy_above_hull_meV_per_atom": 26, "magnetic_order": "none"}, "notes_on_the_results": {"notes": ["The plasma frequency is 3.62 eV in the ab plane and 3.56 along c, with a root mean square of 3.60. On their own k-mesh, these sums have 0.42 states per eV and atom at the Fermi level.", "The resistivity times λ is 17.1 × 10⁻¹⁶ Ω m² in the ab plane and 17.9 along c, with a harmonic mean of 17.3."]}, "run_times": {"this_property": ["r²SCAN single point with band energies, 2 runs (8 atoms, 320 k-points): 19 s (bands at 70 k-points) and 25 s (bands at 150 k-points) on 4 vCPUs (AMD EPYC).", "r²SCAN single point with band energies (8 atoms, 320 k-points, bands at 320 k-points): 19 s on 16 vCPUs (AMD EPYC).", "BoltzTraP2, band interpolation and Boltzmann transport, 2 runs (8 atoms): 4 s (9 bands, 70 irreducible k-points) and 5 s (7 bands, 150 irreducible k-points) on 4 vCPUs (Intel Xeon).", "Together these used 8.6 vCPU-minutes."]}}